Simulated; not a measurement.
{"formula": "PdSO4", "space_group": "Cc", "property": "one free layer's structure and bands, and the energy to peel it off the crystal", "method": {"name": "r²SCAN+rVV10, with HSE06 for the gap that is marked so", "program": "dft", "known_error": "In our tests its exfoliation energies lay within the wide scatter of measurements for three crystals and 35% under the one measurement for a fourth, the gaps of 11 monolayers were on average a fifth narrower than tunnelling spectra give on a substrate (which itself narrows them), and the ionisation energies of three dichalcogenides were within 0.15 eV of the usual values on a substrate, so that with the narrow gaps their affinities came out 0.4 to 0.6 eV too large, while wide-gap BN's ionisation energy was 1.5 eV too small. Those tests were all without HSE06."}, "notes": ["The layer's values leave out spin–orbit coupling.", "The shortest contact between the crystal's layers is O–O.", "The layer was relaxed with about 14 Å of vacuum between its images, keeping its symmetry, and wasn't tested for distortions or unstable vibrations. Its cell is converged to about 0.3% by its stress, with any steps made between relaxations in fixed cells.", "The space group and the ground state are the bulk crystal's, as are the sizes of the errors in the later notes, though their warnings about the method hold for the layer too.", "The remaining notes are on the crystal's structure and ground state.", "In our tests on compounds of Rh, Ir, Pd, Pt or Au with oxygen or a halogen, the gap in r²SCAN+rVV10 was typically 30 to 50% narrower than HSE06's, which may itself be too wide."], "caution": "Some of these results are doubtful; see the notes after them.", "structure": {"free_layer": {"layer_group_in_its_standard_setting": "p4/n", "cell": {"a": 6.087, "b": 6.087, "gamma": 90.0}, "columns": ["element", "x", "y", "height_Å"], "atoms": [["Pd", 0.0, 0.0, -0.756], ["Pd", 0.5, 0.5, 0.756], ["S", 0.0, 0.5, 0.0], ["S", 0.5, 0.0, 0.0], ["O", 0.0752, 0.3208, -0.895], ["O", 0.3208, 0.9248, -0.895], ["O", 0.6792, 0.0752, -0.895], ["O", 0.9248, 0.6792, -0.895], ["O", 0.1792, 0.5752, 0.895], ["O", 0.4248, 0.1792, 0.895], ["O", 0.5752, 0.8208, 0.895], ["O", 0.8208, 0.4248, 0.895]], "relaxed_in": "r²SCAN+rVV10"}, "bulk_crystal": {"cell": {"a": 8.608, "b": 8.609, "c": 9.159, "beta": 107.17}, "sites": [["Pd", "4a", 0, 0.0778, 0], ["Pd", "4a", 0.0538, 0.4217, 0.6745], ["S", "4a", 0.2762, 0.1713, 0.5873], ["S", "4a", 0.277, 0.3281, 0.0873], ["O", "4a", 0.1161, 0.2776, 0.9865], ["O", "4a", 0.1781, 0.2212, 0.6876], ["O", "4a", 0.1936, 0.0444, 0.483], ["O", "4a", 0.2581, 0.4569, 0.1886], ["O", "4a", 0.2967, 0.3004, 0.4874], ["O", "4a", 0.3596, 0.2003, 0.1893], ["O", "4a", 0.3721, 0.3789, 0.9847], ["O", "4a", 0.4352, 0.1195, 0.6912]], "relaxed_in": "r²SCAN+rVV10", "starting_structure": "a calculated one from the Open Quantum Materials Database"}}, "values": {"exfoliation_energy_meV_per_Å2": 15.6, "exfoliation_energy_meV_per_atom": 48, "layer_band_gap_eV": 1.41, "layer_gap_is_direct": false, "layer_least_direct_gap_eV": 1.53, "layer_valence_top_at": "M", "layer_conduction_bottom_at": "Γ", "layer_band_gap_hse06_eV": 3.11, "layer_ionisation_energy_eV": 7.17, "layer_electron_affinity_eV": 5.77, "layer_magnetic_order": "none", "layer_thickness_between_outermost_nuclei_Å": 1.79, "layer_strain_when_freed_percent": 0.0, "layer_spacing_in_the_crystal_Å": 4.38, "shortest_contact_between_layers_Å": 2.96}, "ground_state": {"method": "r²SCAN+rVV10", "program": "dft", "energy_above_hull_meV_per_atom": 29, "magnetic_order": "none"}, "notes_on_the_results": {"notes": ["Where the edges lie is less sure than the gap, since other valleys may come close.", "In HSE06, by the DFT code, at the same positions and without spin–orbit coupling, the layer's gap is 3.11 eV, indirect by 0.14 eV. The crystal's gap in HSE06 is 3.04 eV.", "The remaining notes are on the crystal's structure and ground state.", "The crystal's relaxation moved far from the starting structure.", "The crystal lies 29 meV per atom above another structure of this formula, one from OQMD in space group P4_2/m.", "Another structure of this formula, one from the Materials Project in space group C2/c, lies 18 meV per atom below the crystal."]}, "run_times": {"this_property": ["r²SCAN+rVV10 single point, 6 runs (24 atoms, 4×4×4 k-mesh): 13 to 16 s each on 16 vCPUs (AMD EPYC), summing to 84 s.", "r²SCAN+rVV10 single point, 2 runs (12 atoms, 16 k-points, cell with vacuum): 11 to 16 s each on 4 vCPUs (AMD EPYC).", "r²SCAN+rVV10 relaxation in a fixed cell, 4 runs (12 atoms, 16 k-points, cell with vacuum): from 8 s (5 steps) to 13 s (6 steps) on 16 vCPUs, summing to 44 s.", "r²SCAN+rVV10 single point with band energies (12 atoms, 16 k-points, bands at 34 k-points, cell with vacuum): 7 s on 16 vCPUs (AMD EPYC).", "r²SCAN+rVV10 single point with band energies (12 atoms, 16 k-points, bands at 13 k-points, cell with vacuum): 15 s on 4 vCPUs (AMD EPYC).", "HSE06 single point with band energies (12 atoms, 36 k-points, bands at 1 k-point): 20 s on 32 vCPUs (AMD EPYC).", "HSE06 single point with band energies (24 atoms, 48 k-points, bands at 1 k-point): 43 s on 16 vCPUs (AMD EPYC).", "Together these used 61 vCPU-minutes."]}}